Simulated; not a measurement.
{"formula": "Ta3SiN4", "space_group": "Pm-3m", "property": "electric field gradients and quadrupole couplings", "method": {"name": "r²SCAN", "program": "dft", "known_error": "In our tests on 74 crystals, 83 quadrupole couplings of various elements lay typically 10% from the measured ones, and within 25% four times in five, though small ones can be far off."}, "notes": ["The gradients are for atoms at rest. Vzz is the tensor's principal value of largest size. A coupling is the size of eQVzz/h, for the isotope's tabulated quadrupole moment Q (Stone, IAEA, INDC(NDS)-0833, 2021). A site's number counts its element's sites in the structure's order.", "Spin–orbit coupling is left out, which can move the gradients at and beside Ta. In our tests it moved some heavy elements' by next to nothing, and Bi's in Bi₂Se₃ by over half."], "caution": "Some of these results are doubtful; see the notes after them.", "structure": {"cell": {"a": 4.391}, "sites": [["Ta", "3c", 0, 0.5, 0.5], ["Si", "1a", 0, 0, 0], ["N", "1b", 0.5, 0.5, 0.5], ["N", "3d", 0.5, 0, 0]], "relaxed_in": "r²SCAN", "starting_structure": "an ordered model of a disordered alloy, made by putting other elements into a structure from the Materials Project or the Crystallography Open Database and relaxing it with the learned potential PET-OMat"}, "values": {"sites": {"Ta": {"Vzz_1e21_V_per_m2": 3.03, "asymmetry": 0.0, "isotope": "181Ta", "quadrupole_coupling_size_MHz": 233, "highest_NQR_line_MHz": 49.8}, "Si": {"Vzz_1e21_V_per_m2": 0.0}, "N1": {"Vzz_1e21_V_per_m2": 0.0}, "N2": {"Vzz_1e21_V_per_m2": 4.12, "asymmetry": 0.0, "Vzz_axis": "along ⟨100⟩ (towards a neighbouring Si)", "isotope": "14N", "quadrupole_coupling_size_MHz": 2.04, "highest_NQR_line_MHz": 1.53}}}, "ground_state": {"method": "r²SCAN", "program": "dft", "energy_above_hull_meV_per_atom": 782, "magnetic_order": "none"}, "notes_on_the_results": {"notes": ["By Löwdin's projections, N2's p orbital along the axis of Vzz holds 1.30 electrons, and the two across it 1.46 each on average. These counts move charge from anions to cations, so they compare only between sites with like neighbours, and to about 0.03 electron. In our tests an imbalance of under 0.2 electron followed the gradient poorly.", "At Ta, a coarser mesh of k-points may change the gradient by up to a quarter, or by 0.04 × 10²¹ V/m² where it is small."]}, "run_times": {"this_property": ["r²SCAN single point with electric field gradients, 2 runs (8 atoms): 8 s (2,000 k-points) and 12 s (4,394 k-points) on 4 vCPUs (AMD EPYC).", "r²SCAN single point (8 atoms, 11×11×11 k-mesh): 7 s on 4 vCPUs (AMD EPYC).", "Together these used 1.8 vCPU-minutes."]}}